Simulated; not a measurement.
{"formula": "La2NiCoO6", "space_group": "R-3", "property": "lattice thermal conductivity", "of": {"temperature_K": 300}, "method": {"name": "the phonons' Boltzmann equation with three-phonon, four-phonon and isotope scattering but none by spins, and wave-like tunnelling between branches, on forces from r²SCAN+U", "program": "The DFT code, phono3py 4.13 and FourPhonon 1.3, with our own scripts for the force constants", "known_error": "In our test of r²SCAN near 300 K on 44 crystals that are bonded in three dimensions, it lay typically 13% above single crystals' measured values and 50% above polycrystals', and one in ten was off by a factor of 2. None of those was a metal or a magnet, or held hydrogen."}, "notes": ["The crystal is taken as perfectly ordered, and any mixing of its elements on one kind of site, as in a solid solution, would usually lower the conductivity, and greatly if their masses differ widely.", "The conductivity is a mean over directions, for the perfect lattice as it is at 0 K, whether or not that survives to this temperature.", "The force constants were fitted to the forces in 142 randomly displaced supercells, with Born charges found by perturbation theory with PBEsol+U, on the crystal as relaxed in that, with a U of 3.32 eV on Co and 6.2 eV on Ni.", "The forces are those of the ferromagnetic state that was calculated, at 0 K. Heat that the spins carry is left out, and so is their scattering of phonons. That scattering would lower the lattice's part, above all where the spins are disordered. In our test at 300 K, MnF₂, MnO and MnTe, and NiO and Fe₂O₃ with a U, came out at 0.7 to 1.4 times their measured conductivities, but Cr₂O₃ at 3.4 times.", "The strongest bonds set the cubic forces' share, which says little of a loosely held atom.", "The carriers' medians are weighted by the heat that each mode carries, and that of the free path needn't be the product of the other two. These medians follow whichever modes still carry the heat, so more scattering can raise them.", "Branches are counted from the lowest at each wavevector.", "The phonons' mesh has 1,215 wavevectors, and a listed mode's share of the heat is that of all its equivalent wavevectors together. The modes nearest Γ also stand for the longer waves that the mesh misses, so their shares, and those of the lowest frequencies, depend on the mesh.", "Tunnelling between branches is in the conductivity, and is left out of the shares of the heat and of the medians.", "The heat capacity and the diffusivity too are the vibrations' alone.", "Wavevectors q are in the reciprocal axes of the conventional cell.", "The remaining notes are on the crystal's structure and ground state.", "In our tests on oxides, the gap in r²SCAN with a U missed measured ones by 0.5 eV on average, and was about as often too wide as too narrow.", "r²SCAN+U can choose the wrong magnetic order, or give one to a crystal that really has none."], "structure": {"cell": {"a": 5.495, "c": 13.142}, "sites": [["La", "6c", 0, 0, 0.2503], ["Ni", "3a", 0, 0, 0], ["Co", "3b", 0, 0, 0.5], ["O", "18f", 0.0114, 0.4486, 0.2488]], "relaxed_in": "r²SCAN+U (U = 2.4 eV on Ni and 2.3 eV on Co)", "starting_structure": "a calculated one from the Materials Project"}, "values": {"conductivity_W_per_m_K": 3.1, "conductivity_by_axis_W_per_m_K": {"a": 3.0, "b": 3.0, "c": 3.4}, "isotopically_pure_conductivity_W_per_m_K": 3.1, "conductivity_in_100_nm_grains_W_per_m_K": 2.7, "conductivity_by_axis_within_one_100_nm_grain_W_per_m_K": {"a": 2.6, "b": 2.6, "c": 3.0}, "frequency_below_which_heat_is_carried_in_100_nm_grains_cm-1": {"50%": 95, "90%": 391}, "percent_of_heat_by_the_lowest_three_branches_in_100_nm_grains": 54, "lattice_thermal_diffusivity_mm2_per_s": 1.1, "isochoric_heat_capacity_MJ_per_m3_K": 2.94, "heat_carriers": {"median_free_path_nm": 6.3, "median_speed_km_per_s": 2.6, "median_lifetime_ps": 2.9, "percent_of_heat_capacity_that_carries_half_the_heat": 2.0}, "frequency_below_which_heat_is_carried_cm-1": {"50%": 80, "90%": 369}, "percent_of_heat_by_frequency_cm-1": {"0 to 50": 28, "50 to 100": 31, "100 to 150": 8, "150 to 200": 8, "200 to 250": 8, "250 to 300": 5, "300 to 350": 2, "350 to 400": 3, "400 to 450": 2, "450 to 500": 3, "over 500": 3}, "percent_of_heat_by_branch": {"1": 20, "2": 23, "3": 17, "4": 2, "5": 2, "6": 2, "7 to 30": 33}, "modes_that_carry_the_most_heat": [{"branch": 2, "at": "q = (1/9, 0, 0)", "equivalent_wavevectors": 6, "frequency_cm-1": 26, "speed_km_per_s": 3.3, "lifetime_ps": 25, "percent_of_heat": 3.6}, {"branch": 1, "at": "q = (1/9, 0, 0)", "equivalent_wavevectors": 6, "frequency_cm-1": 25, "speed_km_per_s": 3.3, "lifetime_ps": 23, "percent_of_heat": 3.5}, {"branch": 3, "at": "q = (1/9, 0, 0)", "equivalent_wavevectors": 6, "frequency_cm-1": 47, "speed_km_per_s": 5.6, "lifetime_ps": 6.8, "percent_of_heat": 3.0}, {"branch": 3, "at": "q = (0, 0, 1/5)", "equivalent_wavevectors": 2, "frequency_cm-1": 33, "speed_km_per_s": 6.4, "lifetime_ps": 21, "percent_of_heat": 2.5}, {"branch": 2, "at": "q = (1/9, 0, 1/5)", "equivalent_wavevectors": 6, "frequency_cm-1": 31, "speed_km_per_s": 3.2, "lifetime_ps": 20, "percent_of_heat": 2.3}, {"branch": 3, "at": "q = (1/9, 0, 1/5)", "equivalent_wavevectors": 6, "frequency_cm-1": 57, "speed_km_per_s": 5.7, "lifetime_ps": 5.6, "percent_of_heat": 2.0}, {"branch": 2, "at": "q = (0, 1/9, 1/5)", "equivalent_wavevectors": 6, "frequency_cm-1": 32, "speed_km_per_s": 3.2, "lifetime_ps": 15, "percent_of_heat": 1.7}, {"branch": 1, "at": "q = (1/9, 0, 1/5)", "equivalent_wavevectors": 6, "frequency_cm-1": 29, "speed_km_per_s": 3.2, "lifetime_ps": 16, "percent_of_heat": 1.7}], "heat_capacity_weighted_anharmonic_linewidth_percent_of_frequency": 3.0, "cubic_forces_at_classical_thermal_displacements_percent_of_harmonic": 16, "four_phonon_percent_of_heat_carrying_phonons_scattering": 12, "tunnelling_percent_of_conductivity": 13}, "ground_state": {"method": "r²SCAN+U", "program": "dft", "energy_above_hull_meV_per_atom": 0, "magnetic_order": "ferromagnetic"}, "notes_on_the_results": {"notes": ["The conductivity would be 14% higher without four-phonon scattering, and 2% lower in the relaxation-time approximation.", "Our own correction for the longest sound waves, which phono3py's mesh samples poorly, gives 9% of the conductivity.", "The grains' walls are taken to scatter every phonon. The conductivity in grains includes 0.42 W/(m K) of tunnelling, which was calculated again with the walls' scattering added to the modes' widths. The values by axis within one grain include tunnelling.", "Tunnelling isn't calculated again for the mean values without four-phonon scattering and with one isotope of each element, but is held at 0.42 W/(m K).", "By the fitted force constants, the lowest optical mode at Γ is 73 cm⁻¹, with 84% of its kinetic energy on O and 16% on La; and the lowest mode of the waves that double the cell, at q = (0, 1/2, 1), is 73 cm⁻¹, with 80% of its kinetic energy on La and 20% on O. A mode can be low because its atoms are heavy, so these shares needn't show which atom is held most loosely.", "A separate calculation of its harmonic spectrum, by frozen waves, found no imaginary mode at its own wavevectors."]}, "run_times": {"this_property": ["Drawing of randomly displaced supercells: 1 s on 4 vCPUs (Intel Xeon).", "r²SCAN+U single point, 146 runs (spin-polarised): from 21 s (30 atoms, 18 k-points) to 1.8 min (50 atoms, 12 k-points) on 16 vCPUs (AMD EPYC), summing to 92 min.", "PBEsol+U single point, 5 runs (10 atoms, spin-polarised): from 7 s (50 k-points, light settings) to 21 s (7×7×7 k-mesh) on 4 vCPUs (AMD EPYC), summing to 55 s.", "PBEsol+U search for the lowest filling of the orbitals, 2 runs (10 atoms, 3×3×3 k-mesh, spin-polarised, light settings): 5 to 40 s each on 4 vCPUs (AMD EPYC).", "PBEsol+U relaxation (10 atoms, 98 k-points, spin-polarised, 6 steps): 21 s on 4 vCPUs (AMD EPYC).", "PBEsol+U single point with band energies (10 atoms, 7×7×7 k-mesh, bands at 94 k-points, spin-polarised): 11 s on 16 vCPUs (AMD EPYC).", "PBEsol+U single point with band energies (10 atoms, 7×7×7 k-mesh, bands at 30 k-points, spin-polarised): 19 s on 4 vCPUs (AMD EPYC).", "PBEsol+U DFPT permittivity and Born charges with their ground state (10 atoms, 6×6×6 k-mesh, further k-points of its own for the field's response, spin-polarised): 60 s on 16 vCPUs (AMD EPYC).", "phono3py and FourPhonon, phonon Boltzmann transport with three-phonon scattering and randomly sampled four-phonon processes, after a fit of force constants to given forces (10 atoms, 1,215 three-phonon q-points): 5.8 min on 16 vCPUs (AMD EPYC).", "Together these used 27 vCPU-hours."]}}